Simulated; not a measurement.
{"material": "ZrCr₂ on F-terminated diamond(111)", "family": "contacts to diamond", "design": {"semiconductor": "diamond", "face": "(111)", "contact": "ZrCr2", "termination": "F"}, "name": "ZrCr₂ on F-terminated diamond(111)", "semiconductor": "diamond", "semiconductor_face": "(111)", "contact": "ZrCr2", "contact_structure": "relaxed from COD 1524738", "contact_space_group": "Fd-3m", "spin": "none, so any magnetic order is left out", "terminating_element": "F", "segregated_element": null, "method": "Periodic cells of alternating semiconductor and contact, each with two interfaces and its own orientation of the contact, which takes the strain. The learned potential PET-MAD chose each cell's endings and arrangement. Our DFT code then relaxed all but the semiconductor's middle in r²SCAN (PAW, 480 eV). A barrier joins r²SCAN's Fermi level to the bulk's HSE06 band edges through the electrostatic potential in that middle, with spin–orbit coupling in the valence edge. It and the interface energy are means of the cell's two interfaces. The interface energy is against the bulk semiconductor and the strained contact, whose strain energy is the learned potential's, at the chemical potentials given, which are in the middle of any range that is left free, and against the pure element for any added atoms. That with no reservoir has each cell at the potentials that favour it least, of those that the two crystals allow. A relaxation has settled once its forces are under 0.12 eV/Å and the next step promises under 0.03 eV, or once they are under 0.35 eV/Å and two steps have gained under 0.03 eV.", "check_against_measurements": {"summary": "This method failed its comparison with measurements on such contacts. Against published hole barriers of 38 contacts on bare or terminated diamond, it was 0.62 eV off (root mean square), and 0.31 eV too high on average. The difference between two contacts or terminations was 0.66 eV off, which ties with the 0.67 eV of predicting none. Compounds and interface energies are unchecked. That comparison came before terminated faces were made to keep their order, and a rerun of most of those cases was no better. The calculated gap is 5.30 eV, against a measured 5.47 (as quoted by Baumann and Nemanich, Journal of Applied Physics 83, 2072, 1998). So these values are this method's, and aren't known to be a real contact's.", "properties": {}}, "notes": ["the interface energy includes the added atoms' binding, against their own gas or crystal, so it can be negative", "every interface is clean and at 0 K; the search lets the outer 3 to 4 Å of each crystal mix, which for a reactive metal can take up most or all of the contact, as that may be only 11 Å thick", "the search is short and can miss the lowest arrangement, and the barriers have no image lowering or band bending", "the k-mesh is shifted to leave out the zone's centre, so states at a band's very edge aren't sampled; a negative barrier means that the Fermi level lies in the band, and its size is rough", "VASP supplied the band edges' small steps from the k-mesh to the true extrema, and the spin–orbit shift", "each face has one terminating atom for each of its outer atoms, and the search favoured arrangements that keep that layer on it under the contact"], "caution": "Some of these results are doubtful; see the notes after them.", "electron_barrier_eV": 0.23, "hole_barrier_eV": 5.06, "hse06_band_gap_eV": 5.3, "interface_energy_J_per_m2": -3.74, "interface_energy_with_no_reservoir_J_per_m2": -3.74, "values_are": "means over the cells", "cells_without_a_result": 0, "barrier_standard_error_eV": 0.16, "barrier_standard_error_is": "from the 0.23 eV by which such a contact's cells usually scatter", "chemical_potentials_against_the_elements_eV": {"C": 0.0, "Zr": 0.0, "Cr": 0.0}, "cells": [{"contact_face": "(111)", "contact_strains_percent": [0.2, 0.2], "area_angstrom2": 22.0, "formula": "C72Cr13F8Zr8", "electron_barrier_eV": 0.24, "hole_barrier_eV": 5.06, "interface_energy_J_per_m2": -3.73, "k_mesh": [6, 6, 1], "largest_force_eV_per_angstrom": 0.242, "relaxation_settled": true, "thickest_mixed_layer_angstrom": 0.0, "contact_atoms": 21, "contact_atoms_over_3.6_angstrom_from_the_semiconductors": 21, "structure_from_the_learned_potential": {"lattice_angstrom": [[5.035, 0.0, 0.0], [-2.518, 4.361, 0.0], [2.472, -0.058, 36.935]], "species": ["Cr", "Cr", "Cr", "Zr", "Cr", "Zr", "F", "F", "F", "F", "C", "C", "C", "C", "C", "C", "C", "C", "C", "C", "C", "C", "C", "C", "C", "C", "C", "C", "C", "C", "C", "C", "C", "C", "C", "C", "C", "C", "C", "C", "C", "C", "C", "C", "C", "C", "C", "C", "C", "C", "C", "C", "C", "C", "C", "C", "C", "C", "C", "C", "C", "C", "C", "C", "C", "C", "C", "C", "C", "C", "C", "C", "C", "C", "C", "C", "C", "C", "C", "C", "C", "C", "F", "F", "F", "F", "Zr", "Cr", "Zr", "Cr", "Cr", "Cr", "Zr", "Cr", "Zr", "Cr", "Cr", "Cr", "Zr", "Cr", "Zr"], "cartesian_positions_angstrom": [[1.274, 3.658, -14.364], [-1.219, 3.659, -14.366], [2.545, 1.455, -14.368], [0.027, 1.468, -12.873], [2.532, 2.922, -12.638], [2.537, 0.015, -11.894], [3.799, 0.727, -9.86], [2.53, 2.908, -9.865], [0.012, 2.893, -9.867], [1.264, 0.729, -9.867], [2.524, 2.909, -8.46], [3.781, 0.726, -8.44], [0.009, 2.91, -8.447], [1.27, 0.722, -8.446], [2.526, 1.457, -7.973], [0.008, 1.451, -7.98], [1.266, 3.634, -7.972], [-1.251, 3.628, -7.969], [1.269, 3.634, -6.413], [2.525, 1.453, -6.417], [0.009, 1.453, -6.423], [-1.251, 3.631, -6.413], [2.526, 4.36, -5.908], [3.788, 2.176, -5.91], [2.524, -0.0, -5.909], [1.265, 2.177, -5.909], [0.007, -0.0, -4.366], [3.781, 2.177, -4.367], [0.008, 4.358, -4.366], [1.263, 2.179, -4.368], [1.264, 0.724, -3.857], [0.005, 2.906, -3.855], [3.783, 0.725, -3.857], [2.522, 2.903, -3.857], [1.259, 0.727, -2.313], [0.0, 2.907, -2.313], [3.777, 0.727, -2.313], [2.518, 2.907, -2.313], [2.518, 1.454, -1.799], [1.259, 3.634, -1.799], [0.0, 1.454, -1.799], [-1.259, 3.634, -1.799], [2.518, 1.454, -0.257], [1.259, 3.634, -0.257], [0.0, 1.454, -0.257], [-1.259, 3.634, -0.257], [-1.259, 2.18, 0.257], [-2.518, 4.361, 0.257], [1.259, 2.18, 0.257], [0.0, 4.361, 0.257], [-1.259, 2.18, 1.799], [-2.518, 4.361, 1.799], [1.259, 2.18, 1.799], [0.0, 4.361, 1.799], [0.0, 2.907, 2.313], [1.259, 0.727, 2.313], [2.518, 2.907, 2.313], [3.777, 0.727, 2.313], [0.0, 2.907, 3.856], [1.258, 0.726, 3.857], [2.52, 2.908, 3.856], [3.778, 0.728, 3.854], [1.26, 3.636, 4.366], [2.519, 1.453, 4.365], [-1.257, 3.634, 4.37], [0.0, 1.454, 4.369], [1.26, 3.633, 5.908], [2.518, 1.458, 5.907], [-1.257, 3.635, 5.911], [0.001, 1.456, 5.912], [2.52, 0.003, 6.417], [-1.258, 2.181, 6.42], [1.26, 2.182, 6.421], [0.001, 0.0, 6.417], [-1.256, 2.181, 7.976], [2.519, 0.002, 7.973], [0.004, -0.0, 7.971], [1.259, 2.182, 7.977], [2.52, 2.906, 8.445], [1.262, 0.728, 8.446], [3.778, 0.727, 8.441], [0.001, 2.911, 8.459], [2.52, 2.926, 9.868], [1.253, 0.716, 9.87], [3.797, 0.719, 9.865], [0.002, 2.91, 9.862], [2.509, 1.428, 11.901], [-0.012, 2.889, 12.641], [2.511, 4.332, 12.882], [1.264, 2.139, 14.377], [3.755, 2.14, 14.374], [-0.009, 4.34, 14.372], [2.508, 4.325, 15.899], [2.505, 1.418, 16.387], [-0.013, 2.871, 16.921], [2.504, 2.869, 18.473], [3.762, 0.691, 18.471], [1.244, 0.689, 18.473], [-0.014, 2.869, 20.017], [2.503, 4.324, 20.554], [2.502, 1.415, 21.042]]}, "structure_relaxed_in_r2scan": {"lattice_angstrom": [[5.035, 0.0, 0.0], [-2.518, 4.361, 0.0], [2.469, -0.026, 38.156]], "species": ["Cr", "Cr", "Cr", "Zr", "Cr", "Zr", "F", "F", "F", "F", "C", "C", "C", "C", "C", "C", "C", "C", "C", "C", "C", "C", "C", "C", "C", "C", "C", "C", "C", "C", "C", "C", "C", "C", "C", "C", "C", "C", "C", "C", "C", "C", "C", "C", "C", "C", "C", "C", "C", "C", "C", "C", "C", "C", "C", "C", "C", "C", "C", "C", "C", "C", "C", "C", "C", "C", "C", "C", "C", "C", "C", "C", "C", "C", "C", "C", "C", "C", "C", "C", "C", "C", "F", "F", "F", "F", "Zr", "Cr", "Zr", "Cr", "Cr", "Cr", "Zr", "Cr", "Zr", "Cr", "Cr", "Cr", "Zr", "Cr", "Zr"], "cartesian_positions_angstrom": [[1.236, 3.673, -15.142], [-1.247, 3.667, -15.119], [2.518, 1.461, -15.123], [0.008, 1.482, -13.611], [2.546, 2.934, -13.402], [2.533, 0.028, -12.646], [3.791, 0.741, -9.848], [2.518, 2.901, -9.83], [-0.001, 2.884, -9.846], [1.269, 0.726, -9.839], [2.523, 2.9, -8.465], [3.783, 0.721, -8.472], [0.006, 2.898, -8.47], [1.272, 0.72, -8.464], [2.529, 1.448, -7.966], [0.009, 1.444, -7.973], [1.262, 3.629, -7.973], [-1.251, 3.626, -7.972], [1.262, 3.631, -6.425], [2.516, 1.452, -6.418], [-0.002, 1.447, -6.422], [-1.254, 3.632, -6.425], [2.52, 4.354, -5.906], [3.776, 2.18, -5.908], [2.521, -0.003, -5.911], [1.255, 2.179, -5.907], [0.0, -0.002, -4.366], [3.775, 2.178, -4.367], [0.002, 4.362, -4.371], [1.254, 2.178, -4.366], [1.26, 0.724, -3.853], [-0.004, 2.911, -3.854], [3.776, 0.725, -3.853], [2.514, 2.904, -3.854], [1.259, 0.727, -2.313], [0.0, 2.907, -2.313], [3.777, 0.727, -2.313], [2.518, 2.907, -2.313], [2.518, 1.454, -1.799], [1.259, 3.634, -1.799], [0.0, 1.454, -1.799], [-1.259, 3.634, -1.799], [2.518, 1.454, -0.257], [1.259, 3.634, -0.257], [0.0, 1.454, -0.257], [-1.259, 3.634, -0.257], [-1.259, 2.18, 0.257], [-2.518, 4.361, 0.257], [1.259, 2.18, 0.257], [0.0, 4.361, 0.257], [-1.259, 2.18, 1.799], [-2.518, 4.361, 1.799], [1.259, 2.18, 1.799], [0.0, 4.361, 1.799], [0.0, 2.907, 2.313], [1.259, 0.727, 2.313], [2.518, 2.907, 2.313], [3.777, 0.727, 2.313], [-0.006, 2.911, 3.853], [1.258, 0.731, 3.85], [2.515, 2.905, 3.851], [3.771, 0.73, 3.851], [1.256, 3.636, 4.363], [2.514, 1.455, 4.37], [-1.267, 3.639, 4.366], [-0.004, 1.455, 4.363], [1.251, 3.637, 5.902], [2.514, 1.456, 5.908], [-1.264, 3.638, 5.905], [-0.007, 1.462, 5.902], [2.511, 0.004, 6.419], [-1.266, 2.186, 6.42], [1.254, 2.184, 6.415], [-0.008, 0.007, 6.412], [-1.265, 2.183, 7.966], [2.512, 0.001, 7.966], [-0.005, 0.002, 7.963], [1.254, 2.182, 7.961], [2.511, 2.909, 8.458], [1.253, 0.73, 8.458], [3.77, 0.73, 8.457], [-0.005, 2.908, 8.461], [2.519, 2.918, 9.841], [1.241, 0.724, 9.841], [3.77, 0.738, 9.839], [-0.026, 2.916, 9.827], [2.507, 1.426, 12.405], [-0.015, 2.88, 13.172], [2.507, 4.335, 13.376], [1.266, 2.146, 14.896], [3.749, 2.149, 14.881], [-0.012, 4.358, 14.882], [2.497, 4.344, 16.414], [2.493, 1.439, 16.903], [-0.025, 2.892, 17.423], [2.485, 2.896, 18.954], [3.744, 0.716, 18.953], [1.226, 0.716, 18.954], [-0.041, 2.9, 20.486], [2.476, 4.353, 21.006], [2.473, 1.448, 21.496]]}}, {"contact_face": "(111)", "contact_strains_percent": [0.2, 0.2], "area_angstrom2": 22.0, "formula": "C72Cr13F8Zr8", "electron_barrier_eV": 0.22, "hole_barrier_eV": 5.07, "interface_energy_J_per_m2": -3.75, "k_mesh": [6, 6, 1], "largest_force_eV_per_angstrom": 0.122, "relaxation_settled": true, "thickest_mixed_layer_angstrom": 0.0, "contact_atoms": 21, "contact_atoms_over_3.6_angstrom_from_the_semiconductors": 21, "structure_from_the_learned_potential": {"lattice_angstrom": [[5.035, 0.0, 0.0], [-2.518, 4.361, 0.0], [-2.54, -0.002, 36.939]], "species": ["Cr", "Cr", "Cr", "Zr", "Cr", "Zr", "F", "F", "F", "F", "C", "C", "C", "C", "C", "C", "C", "C", "C", "C", "C", "C", "C", "C", "C", "C", "C", "C", "C", "C", "C", "C", "C", "C", "C", "C", "C", "C", "C", "C", "C", "C", "C", "C", "C", "C", "C", "C", "C", "C", "C", "C", "C", "C", "C", "C", "C", "C", "C", "C", "C", "C", "C", "C", "C", "C", "C", "C", "C", "C", "C", "C", "C", "C", "C", "C", "C", "C", "C", "C", "C", "C", "F", "F", "F", "F", "Zr", "Cr", "Zr", "Cr", "Cr", "Cr", "Zr", "Cr", "Zr", "Cr", "Cr", "Cr", "Zr", "Cr", "Zr"], "cartesian_positions_angstrom": [[0.025, 4.345, -14.371], [1.27, 2.183, -14.363], [2.515, 4.344, -14.372], [3.791, 2.177, -12.876], [1.264, 0.737, -12.639], [1.271, 3.638, -11.9], [1.263, 0.724, -9.864], [2.536, 2.895, -9.863], [3.784, 0.74, -9.864], [-0.009, 2.895, -9.864], [1.259, 0.724, -8.462], [3.776, 0.723, -8.442], [2.517, 2.904, -8.442], [-0.001, 2.905, -8.443], [0.002, 1.449, -7.971], [1.26, 3.63, -7.973], [2.515, 1.449, -7.97], [-1.259, 3.633, -7.97], [0.004, 1.451, -6.415], [2.52, 1.451, -6.414], [-1.258, 3.632, -6.415], [1.26, 3.63, -6.414], [1.261, 2.176, -5.905], [-1.256, 2.178, -5.904], [0.004, -0.003, -5.907], [2.519, -0.003, -5.904], [1.26, 2.178, -4.366], [3.778, 2.178, -4.364], [2.518, -0.002, -4.365], [2.518, 4.358, -4.366], [1.26, 0.724, -3.851], [0.0, 2.905, -3.85], [3.778, 0.725, -3.852], [2.519, 2.904, -3.855], [1.259, 0.727, -2.313], [0.0, 2.907, -2.313], [3.777, 0.727, -2.313], [2.518, 2.907, -2.313], [2.518, 1.454, -1.799], [1.259, 3.634, -1.799], [0.0, 1.454, -1.799], [-1.259, 3.634, -1.799], [2.518, 1.454, -0.257], [1.259, 3.634, -0.257], [0.0, 1.454, -0.257], [-1.259, 3.634, -0.257], [-1.259, 2.18, 0.257], [0.0, 0.0, 0.257], [1.259, 2.18, 0.257], [2.518, 0.0, 0.257], [-1.259, 2.18, 1.799], [0.0, 0.0, 1.799], [1.259, 2.18, 1.799], [2.518, 0.0, 1.799], [0.0, 2.907, 2.313], [1.259, 0.727, 2.313], [2.518, 2.907, 2.313], [3.777, 0.727, 2.313], [0.002, 2.91, 3.855], [1.265, 0.729, 3.85], [2.52, 2.906, 3.855], [3.78, 0.727, 3.853], [-1.256, 3.633, 4.364], [0.001, 1.456, 4.366], [1.259, 3.635, 4.367], [2.52, 1.453, 4.37], [2.521, 1.453, 5.906], [0.001, 1.452, 5.907], [-1.257, 3.635, 5.908], [1.258, 3.636, 5.911], [1.261, 2.184, 6.418], [3.78, 2.18, 6.418], [0.003, 4.364, 6.418], [2.52, 4.363, 6.413], [0.009, 4.365, 7.972], [-1.253, 2.178, 7.971], [-2.512, 4.364, 7.973], [1.265, 2.181, 7.974], [1.267, 0.728, 8.446], [2.525, 2.906, 8.443], [0.004, 2.907, 8.445], [3.784, 0.727, 8.463], [1.264, 0.716, 9.861], [3.773, 0.73, 9.86], [2.536, 2.922, 9.862], [-0.004, 2.916, 9.865], [1.255, 2.174, 11.903], [3.77, 0.72, 12.637], [-1.261, 3.625, 12.883], [1.256, 3.608, 14.377], [2.503, 1.45, 14.372], [0.009, 1.45, 14.374], [-1.262, 3.623, 15.9], [1.255, 2.17, 16.389], [3.772, 0.716, 16.922], [2.508, 2.894, 18.472], [-0.008, 2.896, 18.476], [1.251, 0.715, 18.474], [3.768, 0.715, 20.019], [-1.269, 3.623, 20.557], [1.249, 2.169, 21.043]]}, "structure_relaxed_in_r2scan": {"lattice_angstrom": [[5.035, 0.0, 0.0], [-2.518, 4.361, 0.0], [-2.533, -0.004, 38.646]], "species": ["Cr", "Cr", "Cr", "Zr", "Cr", "Zr", "F", "F", "F", "F", "C", "C", "C", "C", "C", "C", "C", "C", "C", "C", "C", "C", "C", "C", "C", "C", "C", "C", "C", "C", "C", "C", "C", "C", "C", "C", "C", "C", "C", "C", "C", "C", "C", "C", "C", "C", "C", "C", "C", "C", "C", "C", "C", "C", "C", "C", "C", "C", "C", "C", "C", "C", "C", "C", "C", "C", "C", "C", "C", "C", "C", "C", "C", "C", "C", "C", "C", "C", "C", "C", "C", "C", "F", "F", "F", "F", "Zr", "Cr", "Zr", "Cr", "Cr", "Cr", "Zr", "Cr", "Zr", "Cr", "Cr", "Cr", "Zr", "Cr", "Zr"], "cartesian_positions_angstrom": [[0.049, 4.337, -15.411], [1.289, 2.187, -15.392], [2.533, 4.34, -15.39], [3.808, 2.164, -13.871], [1.284, 0.708, -13.66], [1.288, 3.618, -12.911], [1.263, 0.722, -9.836], [2.523, 2.906, -9.841], [3.78, 0.727, -9.84], [0.005, 2.908, -9.842], [1.261, 0.724, -8.473], [3.779, 0.725, -8.471], [2.52, 2.905, -8.472], [0.006, 2.905, -8.473], [0.003, 1.452, -7.973], [1.263, 3.633, -7.972], [2.52, 1.451, -7.973], [-1.254, 3.63, -7.975], [0.0, 1.451, -6.425], [2.519, 1.451, -6.425], [-1.26, 3.631, -6.427], [1.258, 3.63, -6.424], [1.259, 2.176, -5.91], [-1.258, 2.178, -5.909], [0.0, -0.003, -5.912], [2.516, -0.003, -5.913], [1.258, 2.178, -4.368], [3.776, 2.178, -4.366], [2.517, -0.002, -4.371], [2.516, 4.359, -4.369], [1.258, 0.724, -3.854], [-0.0, 2.906, -3.854], [3.775, 0.724, -3.854], [2.516, 2.906, -3.854], [1.259, 0.727, -2.313], [0.0, 2.907, -2.313], [3.777, 0.727, -2.313], [2.518, 2.907, -2.313], [2.518, 1.454, -1.799], [1.259, 3.634, -1.799], [0.0, 1.454, -1.799], [-1.259, 3.634, -1.799], [2.518, 1.454, -0.257], [1.259, 3.634, -0.257], [0.0, 1.454, -0.257], [-1.259, 3.634, -0.257], [-1.259, 2.18, 0.257], [0.0, 0.0, 0.257], [1.259, 2.18, 0.257], [2.518, 0.0, 0.257], [-1.259, 2.18, 1.799], [0.0, 0.0, 1.799], [1.259, 2.18, 1.799], [2.518, 0.0, 1.799], [0.0, 2.907, 2.313], [1.259, 0.727, 2.313], [2.518, 2.907, 2.313], [3.777, 0.727, 2.313], [-0.004, 2.908, 3.855], [1.255, 0.727, 3.854], [2.515, 2.908, 3.855], [3.773, 0.727, 3.854], [-1.263, 3.635, 4.37], [-0.004, 1.454, 4.368], [1.255, 3.634, 4.367], [2.514, 1.454, 4.367], [2.51, 1.455, 5.91], [-0.007, 1.455, 5.911], [-1.265, 3.636, 5.913], [1.252, 3.634, 5.911], [1.252, 2.181, 6.424], [3.769, 2.182, 6.424], [-0.006, 4.363, 6.424], [2.51, 4.362, 6.424], [-0.009, 4.363, 7.973], [-1.267, 2.182, 7.974], [-2.526, 4.364, 7.975], [1.251, 2.184, 7.973], [1.251, 0.73, 8.47], [2.51, 2.909, 8.469], [-0.008, 2.91, 8.469], [3.767, 0.729, 8.47], [1.246, 0.728, 9.844], [3.769, 0.727, 9.837], [2.512, 2.915, 9.844], [-0.011, 2.912, 9.846], [1.223, 2.19, 12.589], [3.747, 0.734, 13.363], [-1.295, 3.645, 13.571], [1.225, 3.627, 15.083], [2.463, 1.476, 15.101], [-0.018, 1.473, 15.083], [-1.282, 3.639, 16.622], [1.24, 2.184, 17.112], [3.758, 0.73, 17.636], [2.507, 2.906, 19.171], [-0.011, 2.906, 19.172], [1.248, 0.726, 19.171], [3.774, 0.721, 20.706], [-1.261, 3.628, 21.23], [1.261, 2.172, 21.72]]}}], "notes_on_the_results": {"notes": ["at electron barriers under 0.36 eV the Fermi level is inside r²SCAN's own conduction band, whose electrons may hold the barrier up"]}, "run_times": ["structure search with the learned potential PET-MAD, 2 runs (101 atoms): 677 to 1,058 s each on 16 vCPUs (AMD EPYC, Intel Xeon).", "r²SCAN relaxation in our DFT code, 2 runs (101 atoms): 414 to 574 s each on 16 vCPUs (AMD EPYC).", "r²SCAN single point in our DFT code, 2 runs (101 atoms): 457 to 542 s each on 16 vCPUs (AMD EPYC, Intel Xeon)."]}